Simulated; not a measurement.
{"formula": "Mn2GaAl", "space_group": "P4/mmm", "property": "magnetic ground state among collinear orders", "method": {"name": "r²SCAN", "program": "dft", "known_error": "On metals of V to Ni other than oxides and halides in our tests, it told rightly whether a magnet has a net moment or is an antiferromagnet in 82 of 96, made strong magnets' net moments 14% too large on average, and gave moments to 13 of 22 that have no magnetic order. Its competing phases and elements may have used one too. Put on one zero, their energies agreed within 0.13 meV per atom in nine of ten, but about one magnetic run in fifty ended in another state."}, "notes": ["The moments are spins alone, and a site's is that within a sphere whose radius is about 0.4 of its atom's shortest bond.", "r²SCAN can give a metal moments that are too large, or that the real one lacks, and can choose the wrong order.", "r²SCAN's large moments on Mn made several metals' volumes over 5% too large in our tests."], "caution": "Some of these results are doubtful; see the notes after them.", "structure": {"cell": {"a": 3.915, "c": 3.646}, "sites": [["Mn", "2e", 0, 0.5, 0.5], ["Ga", "1a", 0, 0, 0], ["Al", "1c", 0.5, 0.5, 0]], "relaxed_in": "r²SCAN", "starting_structure": "a calculated one from the Alexandria database"}, "values": {"magnetic_order": "antiferromagnetic", "kind_of_order_is_decided_in_this_method": true, "net_moment_μB_per_formula_unit": 0.0, "site_moments_μB": {"Mn": [3.3, -3.3]}, "list_of_orders": [{"order": "the ground state's order (spins opposed in none of the Mn–Mn pairs at 2.69 Å, all at 3.73 Å and none at 3.80 Å)", "energy_meV_per_magnetic_atom": -22}, {"order": "spins opposed in none of the Mn–Mn pairs at 2.69 Å, half at 3.73 Å and none at 3.80 Å", "energy_meV_per_magnetic_atom": -9.0}, {"order": "parallel spins", "energy_meV_per_magnetic_atom": 0}, {"order": "spins opposed in all of the Mn–Mn pairs at 2.69 Å, none at 3.73 Å and none at 3.80 Å", "energy_meV_per_magnetic_atom": 23}]}, "ground_state": {"method": "r²SCAN", "program": "dft", "energy_above_hull_meV_per_atom": 0}, "notes_on_the_results": {"notes": ["By their coarse meshes of k-points, the list's energies can be several meV off.", "Spins are parallel out to 2.77 Å, and opposed in all of the Mn–Mn pairs at 3.65 Å and in none at 3.92 Å. The spins form alternating (001) layers, 3.6 Å apart.", "This is the lowest state found from 11 collinear starts. The list's distances and energies, per Mn, are from rougher runs with fewer k-points, on the structure relaxed from parallel spins. With the two compared states relaxed and with the full k-points, this state lies 51 meV per Mn below parallel spins. The list leaves out further states, from +81 up.", "This order ends lower than in the list, after a relaxation that strains the crystal by up to 2.9%."]}}